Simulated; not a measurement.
{"series": "Selective deposition: SiH(NMe₂)₃ [tris(dimethylamino)silane] on each surface", "what_changes": "the surface", "about": "These values are gathered from the members' own records, and the series may have further members that aren't given here. A pair of members is compared in the methods that have both. The methods disagree on it if two put it in opposite orders, each by more than any stated margin, and it's otherwise too close to tell if one is within that margin. Signs are counted likewise. A percentage is null where the mean size is within the margin. Agreement between methods doesn't show that they're right.", "quantities": [{"quantity": "the whole molecule's adsorption energy, in eV", "methods_and_checks": ["Plane-wave PAW DFT on slabs in the DFT code. Learned potentials proposed the structures, r²SCAN+rVV10 converged them, and any other method is a single point on those. Energies have no zero-point terms. The fastest of the searched reactions is taken for each member, by transition-state theory at 250 °C and 10 Pa, so its sort can change along the series. No rate can exceed the gas's collisions with a site. A star marks what is bound to the surface, and an amorphous face is one small patch, whose sites may not be typical. A product can fall back until its by-product leaves, or until a further step uses it up, which is assumed to take a second. An H atom that splits off an arriving molecule on a metal is assumed not to return. This method's transition states missed our check against measurements: r²SCAN+rVV10 put 18 of 19, mostly of small molecules on silicon and metals, lower against the gas than experiments do, and was off by 0.38 eV on average (76% of their mean size, or 3.7 decades in a rate at 250 °C), and rev-vdW-DF2 by 0.30 eV (59%). A second check judged r²SCAN+rVV10's mean errors by pass marks that we fixed beforehand. Its measurements are mostly of small molecules, and its desorptions mostly of weakly bound ones, near 200 K. The 55 free-energy barriers to desorption from metals were 22% off, mostly too high, which passes, but is no better than guessing one value for all (rev-vdW-DF2 was 30% off, mostly too low, and misses). Without Au and Ag r²SCAN+rVV10's error is 32%, which would miss. The 31 on bare oxides and graphite were 18% off, which passes (rev-vdW-DF2 was 29% off, and misses). The 20 prefactors of desorption were 1.5 decades off, mostly too high, which only just passes, but is no better than guessing one value for all. The 16 free-energy barriers to a first reaction on metals were 26% off, mostly too low, which misses (rev-vdW-DF2 was 26% off, mostly too low, and misses). The 14 free-energy barriers to a layer's decomposition on metals were 51% off, mostly too high, which misses, and is no better than guessing one value for all (rev-vdW-DF2 was 50% off, and misses). The worst was four times too high, in a perfect layer that left its fragments no free site, and 3 more layers gave no value. The 10 chances that a precursor reacts at a collision were 4.2 decades off, too high in 8, which misses, and is no better than guessing one value for all (rev-vdW-DF2 was 4.0 decades off, too high in 8, and misses). About half of those references are our estimates from the dose that saturates a face, whereas the calculation is for its best site. The 12 chances that H₂ or CH₄ reacts at a collision with a metal were 1.6 decades off, too high in 12, which passes (rev-vdW-DF2 was 1.0 decades off, too high in 10, and passes). The 43 full layers' densities were 27% off, which misses. On metals the outcome was right for 42 of 43 molecules that react on heating, and 18 of 27 that leave whole, which misses. Another 5 of its slowest cases hadn't ended. No rate was checked for a precursor of Mo, Ru or Hf, on a native oxide, or for any precursor on a layer. These are calculated steps on ideal slabs, and no forecast of whether or where a film grows, even where the methods agree. A rule that we built on such steps called 22 of 50 published cases of selective deposition rightly (44%), where always saying “no selectivity” gets 25."], "members": [{"member": "amorphous SiO₂ with 4.1 OH per nm²", "r²SCAN+rVV10": -1.26, "rev-vdW-DF2": -1.2, "optB88-vdW": -1.51, "HSE06-D3(BJ)": -1.34, "ωB97M-V": -1.24}, {"member": "amorphous Si₃N₄ with 4.3 NH₂ and 4.3 NH per nm²", "r²SCAN+rVV10": -0.8, "rev-vdW-DF2": -0.71, "optB88-vdW": -1.0, "HSE06-D3(BJ)": -0.93, "ωB97M-V": -0.93}, {"member": "bare Cu(111)", "r²SCAN+rVV10": -1.15, "rev-vdW-DF2": -0.75, "optB88-vdW": -0.91}, {"member": "bare Ru(0001)", "r²SCAN+rVV10": -2.13, "rev-vdW-DF2": -1.63, "optB88-vdW": -1.58}, {"member": "bare W(110)", "r²SCAN+rVV10": -2.29, "rev-vdW-DF2": -1.9, "optB88-vdW": -1.82}, {"member": "methylated amorphous SiO₂ (a model of SiOCH), with 2.8 Si–CH₃ and 1.4 OH per nm²", "r²SCAN+rVV10": -0.88, "rev-vdW-DF2": -0.82, "optB88-vdW": -1.06, "HSE06-D3(BJ)": -0.92, "ωB97M-V": -0.87}], "agreement": {"margin": 0.03, "all methods": {"on_each_member's_sign": {"agree": 6, "disagree": 0}, "on_each_pair's_order": {"agree": 12, "disagree": 3}}, "rev-vdW-DF2 against r²SCAN+rVV10": {"on_each_member's_sign": {"agree": 6, "disagree": 0}, "on_each_pair's_order": {"agree": 14, "disagree": 1}, "mean_difference": 0.25, "mean_absolute_difference_as_percent_of_the_mean_size": 17.6, "mean_absolute_difference_in_changes_between_members_as_percent_of_their_mean_size": 31.1}, "optB88-vdW against r²SCAN+rVV10": {"on_each_member's_sign": {"agree": 6, "disagree": 0}, "on_each_pair's_order": {"agree": 13, "disagree": 2}, "mean_difference": 0.105, "mean_absolute_difference_as_percent_of_the_mean_size": 22.2, "mean_absolute_difference_in_changes_between_members_as_percent_of_their_mean_size": 56.9}, "HSE06-D3(BJ) against r²SCAN+rVV10": {"on_each_member's_sign": {"agree": 3, "disagree": 0}, "on_each_pair's_order": {"agree": 2, "disagree": 0, "too_close_to_tell": 1}, "mean_difference": -0.0833, "mean_absolute_difference_as_percent_of_the_mean_size": 8.5, "mean_absolute_difference_in_changes_between_members_as_percent_of_their_mean_size": 19.6}, "ωB97M-V against r²SCAN+rVV10": {"on_each_member's_sign": {"agree": 3, "disagree": 0}, "on_each_pair's_order": {"agree": 2, "disagree": 1}, "mean_difference": -0.0333, "mean_absolute_difference_as_percent_of_the_mean_size": 5.4, "mean_absolute_difference_in_changes_between_members_as_percent_of_their_mean_size": 32.6}}}, {"quantity": "the energy of the fastest reaction's top, from the reactants, in eV", "methods_and_checks": ["Plane-wave PAW DFT on slabs in the DFT code. Learned potentials proposed the structures, r²SCAN+rVV10 converged them, and any other method is a single point on those. Energies have no zero-point terms. The fastest of the searched reactions is taken for each member, by transition-state theory at 250 °C and 10 Pa, so its sort can change along the series. No rate can exceed the gas's collisions with a site. A star marks what is bound to the surface, and an amorphous face is one small patch, whose sites may not be typical. A product can fall back until its by-product leaves, or until a further step uses it up, which is assumed to take a second. An H atom that splits off an arriving molecule on a metal is assumed not to return. This method's transition states missed our check against measurements: r²SCAN+rVV10 put 18 of 19, mostly of small molecules on silicon and metals, lower against the gas than experiments do, and was off by 0.38 eV on average (76% of their mean size, or 3.7 decades in a rate at 250 °C), and rev-vdW-DF2 by 0.30 eV (59%). A second check judged r²SCAN+rVV10's mean errors by pass marks that we fixed beforehand. Its measurements are mostly of small molecules, and its desorptions mostly of weakly bound ones, near 200 K. The 55 free-energy barriers to desorption from metals were 22% off, mostly too high, which passes, but is no better than guessing one value for all (rev-vdW-DF2 was 30% off, mostly too low, and misses). Without Au and Ag r²SCAN+rVV10's error is 32%, which would miss. The 31 on bare oxides and graphite were 18% off, which passes (rev-vdW-DF2 was 29% off, and misses). The 20 prefactors of desorption were 1.5 decades off, mostly too high, which only just passes, but is no better than guessing one value for all. The 16 free-energy barriers to a first reaction on metals were 26% off, mostly too low, which misses (rev-vdW-DF2 was 26% off, mostly too low, and misses). The 14 free-energy barriers to a layer's decomposition on metals were 51% off, mostly too high, which misses, and is no better than guessing one value for all (rev-vdW-DF2 was 50% off, and misses). The worst was four times too high, in a perfect layer that left its fragments no free site, and 3 more layers gave no value. The 10 chances that a precursor reacts at a collision were 4.2 decades off, too high in 8, which misses, and is no better than guessing one value for all (rev-vdW-DF2 was 4.0 decades off, too high in 8, and misses). About half of those references are our estimates from the dose that saturates a face, whereas the calculation is for its best site. The 12 chances that H₂ or CH₄ reacts at a collision with a metal were 1.6 decades off, too high in 12, which passes (rev-vdW-DF2 was 1.0 decades off, too high in 10, and passes). The 43 full layers' densities were 27% off, which misses. On metals the outcome was right for 42 of 43 molecules that react on heating, and 18 of 27 that leave whole, which misses. Another 5 of its slowest cases hadn't ended. No rate was checked for a precursor of Mo, Ru or Hf, on a native oxide, or for any precursor on a layer. These are calculated steps on ideal slabs, and no forecast of whether or where a film grows, even where the methods agree. A rule that we built on such steps called 22 of 50 published cases of selective deposition rightly (44%), where always saying “no selectivity” gets 25."], "members": [{"member": "amorphous SiO₂ with 4.1 OH per nm²", "note": "O–H* + SiH(NMe₂)₃ → O–SiH(NMe₂)₂* + HNMe₂.", "r²SCAN+rVV10": -0.66, "rev-vdW-DF2": -0.55, "optB88-vdW": -0.82, "HSE06-D3(BJ)": -0.62, "ωB97M-V": -0.67}, {"member": "amorphous Si₃N₄ with 4.3 NH₂ and 4.3 NH per nm²", "note": "N–H* + SiH(NMe₂)₃ → N–SiH(NMe₂)₂* + HNMe₂.", "r²SCAN+rVV10": 0.48, "rev-vdW-DF2": 0.5, "optB88-vdW": 0.3, "HSE06-D3(BJ)": 0.4, "ωB97M-V": 0.49}, {"member": "bare Cu(111)", "note": "SiH(NMe₂)₃ → Si(NMe₂)₃* + H*.", "r²SCAN+rVV10": -0.99, "rev-vdW-DF2": -0.55, "optB88-vdW": -0.63}, {"member": "bare Ru(0001)", "note": "SiH(NMe₂)₃ → Si(NMe₂)₃* + H*. A path with no barrier was found."}, {"member": "bare W(110)", "note": "SiH(NMe₂)₃ → Si(NMe₂)₃* + H*. A path with no barrier was found."}, {"member": "methylated amorphous SiO₂ (a model of SiOCH), with 2.8 Si–CH₃ and 1.4 OH per nm²", "note": "O–H* + SiH(NMe₂)₃ → O–SiH(NMe₂)₂* + HNMe₂.", "r²SCAN+rVV10": -0.36, "rev-vdW-DF2": -0.34, "optB88-vdW": -0.6, "HSE06-D3(BJ)": -0.39, "ωB97M-V": -0.4}], "agreement": {"margin": 0.03, "all methods": {"on_each_member's_sign": {"agree": 4, "disagree": 0}, "on_each_pair's_order": {"agree": 4, "disagree": 1, "too_close_to_tell": 1}}, "rev-vdW-DF2 against r²SCAN+rVV10": {"on_each_member's_sign": {"agree": 4, "disagree": 0}, "on_each_pair's_order": {"agree": 5, "disagree": 0, "too_close_to_tell": 1}, "mean_difference": 0.147, "mean_absolute_difference_as_percent_of_the_mean_size": 23.7, "mean_absolute_difference_in_changes_between_members_as_percent_of_their_mean_size": 28.7}, "optB88-vdW against r²SCAN+rVV10": {"on_each_member's_sign": {"agree": 4, "disagree": 0}, "on_each_pair's_order": {"agree": 4, "disagree": 1, "too_close_to_tell": 1}, "mean_difference": -0.055, "mean_absolute_difference_as_percent_of_the_mean_size": 37.8, "mean_absolute_difference_in_changes_between_members_as_percent_of_their_mean_size": 38.6}, "HSE06-D3(BJ) against r²SCAN+rVV10": {"on_each_member's_sign": {"agree": 3, "disagree": 0}, "on_each_pair's_order": {"agree": 3, "disagree": 0}, "mean_difference": -0.0233, "mean_absolute_difference_as_percent_of_the_mean_size": 10.0, "mean_absolute_difference_in_changes_between_members_as_percent_of_their_mean_size": 10.5}, "ωB97M-V against r²SCAN+rVV10": {"on_each_member's_sign": {"agree": 3, "disagree": 0}, "on_each_pair's_order": {"agree": 3, "disagree": 0}, "mean_difference": -0.0133, "mean_absolute_difference_as_percent_of_the_mean_size": 4.0, "mean_absolute_difference_in_changes_between_members_as_percent_of_their_mean_size": 4.4}}}, {"quantity": "the fastest reaction's barrier from the bound molecule, in eV", "methods_and_checks": ["Plane-wave PAW DFT on slabs in the DFT code. Learned potentials proposed the structures, r²SCAN+rVV10 converged them, and any other method is a single point on those. Energies have no zero-point terms. The fastest of the searched reactions is taken for each member, by transition-state theory at 250 °C and 10 Pa, so its sort can change along the series. No rate can exceed the gas's collisions with a site. A star marks what is bound to the surface, and an amorphous face is one small patch, whose sites may not be typical. A product can fall back until its by-product leaves, or until a further step uses it up, which is assumed to take a second. An H atom that splits off an arriving molecule on a metal is assumed not to return. This method's transition states missed our check against measurements: r²SCAN+rVV10 put 18 of 19, mostly of small molecules on silicon and metals, lower against the gas than experiments do, and was off by 0.38 eV on average (76% of their mean size, or 3.7 decades in a rate at 250 °C), and rev-vdW-DF2 by 0.30 eV (59%). A second check judged r²SCAN+rVV10's mean errors by pass marks that we fixed beforehand. Its measurements are mostly of small molecules, and its desorptions mostly of weakly bound ones, near 200 K. The 55 free-energy barriers to desorption from metals were 22% off, mostly too high, which passes, but is no better than guessing one value for all (rev-vdW-DF2 was 30% off, mostly too low, and misses). Without Au and Ag r²SCAN+rVV10's error is 32%, which would miss. The 31 on bare oxides and graphite were 18% off, which passes (rev-vdW-DF2 was 29% off, and misses). The 20 prefactors of desorption were 1.5 decades off, mostly too high, which only just passes, but is no better than guessing one value for all. The 16 free-energy barriers to a first reaction on metals were 26% off, mostly too low, which misses (rev-vdW-DF2 was 26% off, mostly too low, and misses). The 14 free-energy barriers to a layer's decomposition on metals were 51% off, mostly too high, which misses, and is no better than guessing one value for all (rev-vdW-DF2 was 50% off, and misses). The worst was four times too high, in a perfect layer that left its fragments no free site, and 3 more layers gave no value. The 10 chances that a precursor reacts at a collision were 4.2 decades off, too high in 8, which misses, and is no better than guessing one value for all (rev-vdW-DF2 was 4.0 decades off, too high in 8, and misses). About half of those references are our estimates from the dose that saturates a face, whereas the calculation is for its best site. The 12 chances that H₂ or CH₄ reacts at a collision with a metal were 1.6 decades off, too high in 12, which passes (rev-vdW-DF2 was 1.0 decades off, too high in 10, and passes). The 43 full layers' densities were 27% off, which misses. On metals the outcome was right for 42 of 43 molecules that react on heating, and 18 of 27 that leave whole, which misses. Another 5 of its slowest cases hadn't ended. No rate was checked for a precursor of Mo, Ru or Hf, on a native oxide, or for any precursor on a layer. These are calculated steps on ideal slabs, and no forecast of whether or where a film grows, even where the methods agree. A rule that we built on such steps called 22 of 50 published cases of selective deposition rightly (44%), where always saying “no selectivity” gets 25."], "members": [{"member": "amorphous SiO₂ with 4.1 OH per nm²", "note": "O–H* + SiH(NMe₂)₃ → O–SiH(NMe₂)₂* + HNMe₂.", "r²SCAN+rVV10": 0.61, "rev-vdW-DF2": 0.65, "optB88-vdW": 0.68, "HSE06-D3(BJ)": 0.72, "ωB97M-V": 0.56}, {"member": "amorphous Si₃N₄ with 4.3 NH₂ and 4.3 NH per nm²", "note": "N–H* + SiH(NMe₂)₃ → N–SiH(NMe₂)₂* + HNMe₂.", "r²SCAN+rVV10": 1.28, "rev-vdW-DF2": 1.21, "optB88-vdW": 1.3, "HSE06-D3(BJ)": 1.32, "ωB97M-V": 1.42}, {"member": "bare Cu(111)", "note": "SiH(NMe₂)₃ → Si(NMe₂)₃* + H*.", "r²SCAN+rVV10": 0.16, "rev-vdW-DF2": 0.2, "optB88-vdW": 0.27}, {"member": "methylated amorphous SiO₂ (a model of SiOCH), with 2.8 Si–CH₃ and 1.4 OH per nm²", "note": "O–H* + SiH(NMe₂)₃ → O–SiH(NMe₂)₂* + HNMe₂.", "r²SCAN+rVV10": 0.52, "rev-vdW-DF2": 0.47, "optB88-vdW": 0.46, "HSE06-D3(BJ)": 0.53, "ωB97M-V": 0.48}], "agreement": {"margin": 0.03, "all methods": {"on_each_member's_sign": {"agree": 4, "disagree": 0}, "on_each_pair's_order": {"agree": 6, "disagree": 0}}, "rev-vdW-DF2 against r²SCAN+rVV10": {"on_each_member's_sign": {"agree": 4, "disagree": 0}, "on_each_pair's_order": {"agree": 6, "disagree": 0}, "mean_difference": -0.01, "mean_absolute_difference_as_percent_of_the_mean_size": 7.8, "mean_absolute_difference_in_changes_between_members_as_percent_of_their_mean_size": 12.2}, "optB88-vdW against r²SCAN+rVV10": {"on_each_member's_sign": {"agree": 4, "disagree": 0}, "on_each_pair's_order": {"agree": 6, "disagree": 0}, "mean_difference": 0.035, "mean_absolute_difference_as_percent_of_the_mean_size": 10.1, "mean_absolute_difference_in_changes_between_members_as_percent_of_their_mean_size": 16.2}, "HSE06-D3(BJ) against r²SCAN+rVV10": {"on_each_member's_sign": {"agree": 3, "disagree": 0}, "on_each_pair's_order": {"agree": 3, "disagree": 0}, "mean_difference": 0.0533, "mean_absolute_difference_as_percent_of_the_mean_size": 6.6, "mean_absolute_difference_in_changes_between_members_as_percent_of_their_mean_size": 13.2}, "ωB97M-V against r²SCAN+rVV10": {"on_each_member's_sign": {"agree": 3, "disagree": 0}, "on_each_pair's_order": {"agree": 3, "disagree": 0}, "mean_difference": 0.0167, "mean_absolute_difference_as_percent_of_the_mean_size": 9.5, "mean_absolute_difference_in_changes_between_members_as_percent_of_their_mean_size": 25.0}}}, {"quantity": "the fastest reaction's effective free-energy barrier G at 250 °C and 10 Pa, in eV, such that its rate for a site is (kT/h) exp(−G/kT)", "methods_and_checks": ["Plane-wave PAW DFT on slabs in the DFT code. Learned potentials proposed the structures, r²SCAN+rVV10 converged them, and any other method is a single point on those. Energies have no zero-point terms. The fastest of the searched reactions is taken for each member, by transition-state theory at 250 °C and 10 Pa, so its sort can change along the series. No rate can exceed the gas's collisions with a site. A star marks what is bound to the surface, and an amorphous face is one small patch, whose sites may not be typical. A product can fall back until its by-product leaves, or until a further step uses it up, which is assumed to take a second. An H atom that splits off an arriving molecule on a metal is assumed not to return. This method's transition states missed our check against measurements: r²SCAN+rVV10 put 18 of 19, mostly of small molecules on silicon and metals, lower against the gas than experiments do, and was off by 0.38 eV on average (76% of their mean size, or 3.7 decades in a rate at 250 °C), and rev-vdW-DF2 by 0.30 eV (59%). A second check judged r²SCAN+rVV10's mean errors by pass marks that we fixed beforehand. Its measurements are mostly of small molecules, and its desorptions mostly of weakly bound ones, near 200 K. The 55 free-energy barriers to desorption from metals were 22% off, mostly too high, which passes, but is no better than guessing one value for all (rev-vdW-DF2 was 30% off, mostly too low, and misses). Without Au and Ag r²SCAN+rVV10's error is 32%, which would miss. The 31 on bare oxides and graphite were 18% off, which passes (rev-vdW-DF2 was 29% off, and misses). The 20 prefactors of desorption were 1.5 decades off, mostly too high, which only just passes, but is no better than guessing one value for all. The 16 free-energy barriers to a first reaction on metals were 26% off, mostly too low, which misses (rev-vdW-DF2 was 26% off, mostly too low, and misses). The 14 free-energy barriers to a layer's decomposition on metals were 51% off, mostly too high, which misses, and is no better than guessing one value for all (rev-vdW-DF2 was 50% off, and misses). The worst was four times too high, in a perfect layer that left its fragments no free site, and 3 more layers gave no value. The 10 chances that a precursor reacts at a collision were 4.2 decades off, too high in 8, which misses, and is no better than guessing one value for all (rev-vdW-DF2 was 4.0 decades off, too high in 8, and misses). About half of those references are our estimates from the dose that saturates a face, whereas the calculation is for its best site. The 12 chances that H₂ or CH₄ reacts at a collision with a metal were 1.6 decades off, too high in 12, which passes (rev-vdW-DF2 was 1.0 decades off, too high in 10, and passes). The 43 full layers' densities were 27% off, which misses. On metals the outcome was right for 42 of 43 molecules that react on heating, and 18 of 27 that leave whole, which misses. Another 5 of its slowest cases hadn't ended. No rate was checked for a precursor of Mo, Ru or Hf, on a native oxide, or for any precursor on a layer. These are calculated steps on ideal slabs, and no forecast of whether or where a film grows, even where the methods agree. A rule that we built on such steps called 22 of 50 published cases of selective deposition rightly (44%), where always saying “no selectivity” gets 25."], "members": [{"member": "amorphous SiO₂ with 4.1 OH per nm²", "note": "O–H* + SiH(NMe₂)₃ → O–SiH(NMe₂)₂* + HNMe₂. In r²SCAN+rVV10 that rate is 10^1.5 s⁻¹.", "r²SCAN+rVV10": 1.2, "rev-vdW-DF2": 1.3, "optB88-vdW": 1.03, "HSE06-D3(BJ)": 1.24, "ωB97M-V": 1.18}, {"member": "amorphous Si₃N₄ with 4.3 NH₂ and 4.3 NH per nm²", "note": "N–H* + SiH(NMe₂)₃ → N–SiH(NMe₂)₂* + HNMe₂. In r²SCAN+rVV10 that rate is 10^-7.3 s⁻¹.", "r²SCAN+rVV10": 2.11, "rev-vdW-DF2": 2.13, "optB88-vdW": 1.94, "HSE06-D3(BJ)": 2.03, "ωB97M-V": 2.13}, {"member": "bare Cu(111)", "note": "SiH(NMe₂)₃ → Si(NMe₂)₃* + H*. In r²SCAN+rVV10 that rate is 10^4.3 s⁻¹. By r²SCAN+rVV10 at 250 °C its H could return within a second, so its rate holds only if that H is carried off.", "r²SCAN+rVV10": 0.91, "rev-vdW-DF2": 1.04, "optB88-vdW": 0.97}, {"member": "bare Ru(0001)", "note": "SiH(NMe₂)₃ → Si(NMe₂)₃* + H*. A path with no barrier was found. In r²SCAN+rVV10 that rate is 10^4.3 s⁻¹.", "r²SCAN+rVV10": 0.91, "rev-vdW-DF2": 0.91, "optB88-vdW": 0.91}, {"member": "bare W(110)", "note": "SiH(NMe₂)₃ → Si(NMe₂)₃* + H*. A path with no barrier was found. In r²SCAN+rVV10 that rate is 10^4.3 s⁻¹.", "r²SCAN+rVV10": 0.91, "rev-vdW-DF2": 0.91, "optB88-vdW": 0.91}, {"member": "methylated amorphous SiO₂ (a model of SiOCH), with 2.8 Si–CH₃ and 1.4 OH per nm²", "note": "O–H* + SiH(NMe₂)₃ → O–SiH(NMe₂)₂* + HNMe₂. In r²SCAN+rVV10 that rate is 10^-1.0 s⁻¹.", "r²SCAN+rVV10": 1.46, "rev-vdW-DF2": 1.47, "optB88-vdW": 1.21, "HSE06-D3(BJ)": 1.43, "ωB97M-V": 1.42}], "agreement": {"margin": 0.05, "all methods": {"on_each_member's_sign": {"agree": 6, "disagree": 0}, "on_each_pair's_order": {"agree": 12, "disagree": 0, "too_close_to_tell": 3}}, "rev-vdW-DF2 against r²SCAN+rVV10": {"on_each_member's_sign": {"agree": 6, "disagree": 0}, "on_each_pair's_order": {"agree": 12, "disagree": 0, "too_close_to_tell": 3}, "mean_difference": 0.0433, "mean_absolute_difference_as_percent_of_the_mean_size": 3.5, "mean_absolute_difference_in_changes_between_members_as_percent_of_their_mean_size": 12.1}, "optB88-vdW against r²SCAN+rVV10": {"on_each_member's_sign": {"agree": 6, "disagree": 0}, "on_each_pair's_order": {"agree": 12, "disagree": 0, "too_close_to_tell": 3}, "mean_difference": -0.0883, "mean_absolute_difference_as_percent_of_the_mean_size": 8.7, "mean_absolute_difference_in_changes_between_members_as_percent_of_their_mean_size": 28.1}, "HSE06-D3(BJ) against r²SCAN+rVV10": {"on_each_member's_sign": {"agree": 3, "disagree": 0}, "on_each_pair's_order": {"agree": 3, "disagree": 0}, "mean_difference": -0.0233, "mean_absolute_difference_as_percent_of_the_mean_size": 3.1, "mean_absolute_difference_in_changes_between_members_as_percent_of_their_mean_size": 13.2}, "ωB97M-V against r²SCAN+rVV10": {"on_each_member's_sign": {"agree": 3, "disagree": 0}, "on_each_pair's_order": {"agree": 3, "disagree": 0}, "mean_difference": -0.0133, "mean_absolute_difference_as_percent_of_the_mean_size": 1.7, "mean_absolute_difference_in_changes_between_members_as_percent_of_their_mean_size": 6.6}}}]}